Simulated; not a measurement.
{"formula": "BaScB12", "space_group": "Fm-3m", "property": "optical response and colour of a metal", "method": {"name": "r²SCAN", "program": "dft", "known_error": "In our tests on 21 metals, its reflectance near 633 nm missed the measured one by 4 percentage points in the median, but by 19 to 28 in copper, TiN and AuAl₂, and in an earlier test by 38 in VN."}, "notes": ["The spectrum is that of independent particles, without local fields or spin–orbit coupling. The free electrons' damping isn't calculated, but taken as 0.1 eV. The transitions between bands are smeared by 0.1 eV, and their lifetimes, which would smooth peaks and dips, are left out.", "A reflectance is a flat surface's at normal incidence, and the colour is that of its mirror reflection in daylight. They and ε are means over polarisations. The film is free-standing and has that mean ε, and the sunlight is AM1.5G. The sphere is far smaller than the wavelength, and a value for a range is a mean over photon energy. The dip is the lowest clear local minimum from 390 to 750 nm, and its place is only rough.", "The lowest plasmon is taken as the first energy at which ε₁ rises through zero with an ε₂ under 2, or under 5 if that zero is sharp. The strongest peak of energy loss can lie far higher."], "structure": {"cell": {"a": 8.324}, "sites": [["Ba", "4a", 0, 0, 0], ["Sc", "4b", 0.5, 0.5, 0.5], ["B", "48g", 0.1008, 0.25, 0.25]], "relaxed_in": "r²SCAN", "starting_structure": "a calculated one from the Alexandria database"}, "values": {"unscreened_plasma_energy_of_free_electrons_eV": 3.25, "lowest_plasmon_eV": 1.17, "interband_onset_eV": 0.41, "width_of_clear_window_above_plasmon_eV": 0.0, "reflectance_percent": {"450 nm": 30, "550 nm": 33, "633 nm": 32, "650 nm": 31}, "permittivity_at_633_nm": {"ε1": 10, "ε2": 6.3}, "dip_in_reflectance": {"wavelength_nm": 410, "reflectance_percent": 26}, "interband_ε2": {"0.5 eV": 6.1, "0.75 eV": 17, "1 eV": 3.5, "1.25 eV": 1.5, "1.5 eV": 1.6, "2 eV": 6.7, "3 eV": 5.3, "5 eV": 10}, "colour_CIELAB": {"L*": 64, "a*": -3, "b*": 4, "C*": 5}, "sunlight_absorbed_by_an_opaque_piece_percent": 66, "daylight_through_a_10_nm_film_percent": 45, "absorption_of_a_small_sphere_in_water_um2_per_um3": {"400 to 700 nm": 12, "700 to 1350 nm": 10}, "mean_interband_ε2_from_800_to_2500_nm": 7.0}, "ground_state": {"method": "r²SCAN", "program": "dft", "energy_above_hull_meV_per_atom": 86, "magnetic_order": "none"}, "notes_on_the_results": {"notes": ["With the transitions between bands, the lowest plasmon lies at 1.17 eV, where the mean ε₁ rises through zero and ε₂, with the free electrons' part, is 2.4. With such a loss a zero counts only if its width is under a fifth of its energy, and this one's width is 0.19 eV, which depends on the assumed damping.", "Up to 8 eV, the mean ε₂ of the transitions between bands has local peaks of 23 at 0.7 eV, 8.6 at 2.5 eV, 11 at 4.2 eV and 10 at 5.0 eV. It first reaches 1 at 0.41 eV. It is over 1 at the plasmon, so no clear window, in which it would stay under 1, opens there.", "Between 0.5 and 5 eV, a small sphere of it in water absorbs with its most prominent peak at 1.08 eV, where its cross-section for each volume is 32 μm² per μm³ and ε is −2.5 + 3.3i. By 5 eV that cross-section has risen further, to 39. The sphere's plasmon needs ε₁ near −3.5 and a small ε₂."]}, "run_times": {"this_property": ["r²SCAN single point with independent-particle optics (14 atoms, 432 k-points, 88 bands, k·p interpolation between the k-points): 24 s on 4 vCPUs (Intel Xeon)."]}}